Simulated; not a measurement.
{"formula": "RbSn2(PO4)3", "space_group": "R-3", "property": "point defect", "of": {"defect": "C on O's site", "site": ["O", "18f", 0.0392, 0.2174, 0.1965]}, "method": {"name": "r²SCAN supercell at one k-point, searched from several starting structures in PBEsol, relaxed in VASP, given its energies by single points in our DFT code, corrected for its size, and set against HSE06's band edges", "program": "VASP 6.6.1 for the supercells' structures, with our DFT code for their energies, our DFT code for the band edges and the permittivity, and pydefect 0.10.1 for the correction", "known_error": "Twenty-four acceptors' levels were 0.26 eV from measured ones on average, and mostly too deep; formation energies were 0.5 eV off for Schottky and Frenkel pairs, nearly all in halides, and a like calculation of neutral oxygen vacancies was 0.8 eV off. All those tests but the oxygen vacancies' had VASP's energies for the supercells, and not our DFT code's. The cells weren't relaxed again in our DFT code, which would usually change the energies only slightly."}, "notes": ["The remaining notes are on the crystal's structure and ground state.", "The gap in r²SCAN is typically 20 to 30% too narrow, by our tests."], "caution": "Some of these results are doubtful; see the notes after them.", "values": {"host_band_gap_eV": 5.7, "stable_charges": null, "transition_levels": [{"charges": "+2/0", "above_valence_band_eV": null, "below_conduction_band_eV": null}, {"charges": "0/-1", "above_valence_band_eV": null, "below_conduction_band_eV": null}, {"charges": "-1/-2", "above_valence_band_eV": 4.77, "below_conduction_band_eV": 0.93}], "formation_energy_with_fermi_level_at_valence_band_top_eV": {"+2": null, "+1": 2.59, "0": null, "-1": 8.4, "-2": 13.18}, "formation_energy_with_fermi_level_in_mid_gap_eV": null, "growth_for_these_energies": {"favours_the_defect": "most", "chemical_potentials_from_elements_at_0_K_eV": {"C": 0.0, "O": -3.14}, "in_equilibrium_with": ["elemental C", "solid RbPO₃ from the Materials Project", "solid Sn₂P₂O₇ from the Materials Project"]}, "unpaired_electrons": {"+2": null, "0": 0, "-1": 1, "-2": 0}}, "structure": {"cell": {"a": 8.332, "c": 24.115}, "sites": [["Rb", "3a", 0, 0, 0], ["Rb", "3b", 0, 0, 0.5], ["Sn", "6c", 0, 0, 0.1493], ["Sn", "6c", 0, 0, 0.3443], ["P", "18f", 0.0017, 0.2894, 0.2505], ["O", "18f", 0.0299, 0.8265, 0.0955], ["O", "18f", 0.0392, 0.2174, 0.1965], ["O", "18f", 0.0743, 0.8557, 0.3964], ["O", "18f", 0.0896, 0.8593, 0.7042]], "relaxed_in": "r²SCAN", "starting_structure": "a measured one from the Crystallography Open Database"}, "ground_state": {"method": "r²SCAN", "program": "our DFT code", "energy_above_hull_meV_per_atom": 0, "magnetic_order": "none"}, "notes_on_the_results": {"notes": ["Charges from +2 to −2 were calculated, in a supercell of 108 atoms whose images lie 9.4 Å apart. There, at one mean-value k-point, away from Γ, VASP relaxed 18 defect structures with PBEsol, and then, with r²SCAN, the best at each charge that the defect held. A relaxation stops, often at its first step in the second functional, once it is predicted to gain under 4 meV more in the first or 8 meV in the second, and that gain is counted. One that runs out of steps may have up to 50 meV left. The size correction (after Kumagai and Oba) uses a static permittivity of 6.7. Of three sites it is on the one that is lowest at a charge of −2, by 1.03 and 1.10 eV in PBEsol. Its other charges were started only there, and on another site its levels may differ. Of the four sites that O has, only three were calculated.", "Aligned by the mean electrostatic potential, HSE06's valence-band top lies 0.86 eV below r²SCAN's, and its conduction-band bottom 0.28 eV above r²SCAN's, whose gap is 4.56 eV with the supercell's settings. These values leave out spin–orbit coupling, which hardly changes the ground state's gap. Unless it is said below, a deep level stays put while those edges move, so its depth changes by that edge's shift.", "The formation energies and levels are from single points in our DFT code with r²SCAN, at the same k-point, on the structures that VASP relaxed: the perfect cell's and the defect's at charges of +2, +1, 0, −1 and −2. The elements' energies are our DFT code's too, as the chemical potentials are. The structures, the spins, the orbitals that decide which states count and the relaxation that follows a capture are VASP's. So are r²SCAN's own gap and band edges above.", "At a charge of −2, it has 1 P at 1.69 Å and 2 Sn at 2.08 to 2.25 Å, where O had 1 P at 1.53 Å and 1 Sn at 2.02 Å, and lies 0.9 Å off the site, and one O atom has moved 0.7 Å away from the defect's site. At a charge of −1, with one unpaired electron and 74% of the atoms' spin on one C, it has 1 P at 1.75 Å and 2 Sn at 2.15 to 2.41 Å, where O had 1 P at 1.53 Å and 1 Sn at 2.02 Å, and lies 0.9 Å off the site. At a charge of +2, it has 2 O at 1.39 to 1.43 Å and 1 Sn at 2.13 Å, where O had 1 P at 1.53 Å and 1 Sn at 2.02 Å (of which 1 P is now 1.96 Å away), and lies 1.3 Å off the site, and 3 O atoms have moved 0.7 to 0.8 Å off their sites.", "At a charge of 0 it or the atoms near it can rearrange, but the best such structure that was found misses being stable by 0.16 eV where it comes nearest: it has 1 P at 1.70 Å and 1 Sn at 2.13 Å, where O had 1 P at 1.53 Å and 1 Sn at 2.02 Å, and lies 0.3 Å off the site.", "The closed shell at a charge of 0 came out unstable beside a stable open one, from whose structure it wasn't started. So a lower form or spin of it may have been missed, and its energy and levels aren't settled. That charge may be the lowest in mid-gap, so the energy there isn't settled.", "These numbers aren't settled, and are only for information. With the Fermi level at the valence-band top, the formation energy came out at 5.39 eV at a charge of 0. Counted from the valence-band top, the runs put the level (+2/−1) at 3.18 eV. In mid-gap the formation energy came out at 4.58 eV.", "O₂ is taken as no richer than at 1000 K and 1 bar, and all else is at 0 K. With the Fermi level near enough to the valence-band top its energy is below zero, so it would form until it had pushed the Fermi level back.", "Only the nearest neighbours are listed, so longer bonds may be left out. HSE06 often makes so wide a gap too narrow, by a few tenths of an eV or, in the widest, by over 2 eV, so levels may lie further from one edge or both than is given, and one just inside the true gap may be missed. The edges' error also passes into the formation energies of charged states, and of those with a shallow or localised carrier.", "With two or more holes, this defect may have a lower structure than the search found, since the atoms around it can then bond or move in more ways than were tried. So the values that this is likeliest to change aren't given, and the others are for the structures that were found."]}, "run_times": {"this_property": ["Our DFT code, r²SCAN single point (36 atoms, 25 k-points): 11 s on 4 vCPUs (AMD EPYC).", "Our DFT code, HSE06 single point (36 atoms, 16 k-points): 59 s on 16 vCPUs (AMD EPYC).", "Our DFT code, r²SCAN single point with band energies (36 atoms, 50 k-points, bands at 4 k-points): 9 s on 16 vCPUs (AMD EPYC).", "Our DFT code, r²SCAN DFPT Γ-point phonons, permittivity and Born charges with their ground state (36 atoms, 25 k-points, further k-points of its own for the field's response): 83 s on 16 vCPUs (AMD EPYC).", "pydefect, finite-size charge corrections, 19 runs: 2 to 4 s each on 4 vCPUs (AMD EPYC), summing to 55 s.", "Our DFT code, r²SCAN single point, 6 runs (108 atoms, 1 k-point): from 37 s (charged cell) to 3.3 min (spin-polarised, charged cell) on 4 vCPUs (Intel Xeon), summing to 7.2 min.", "Its runs, timed or not, include those on the perfect crystal, and any on an element, but not those behind its hull of competing phases."]}}